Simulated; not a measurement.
{"formula": "CuAuIn2", "space_group": "Amm2", "property": "relaxed structure and formation energy", "method": {"name": "r²SCAN", "program": "dft", "known_error": "On alloys and other crystals with few anions or none in our tests, it missed measured formation enthalpies by 0.05 eV per atom and volumes by 1.5% on average. Its competing phases and elements may have used any of our builds. Put on one zero, their energies agreed within 0.13 meV per atom in nine of ten, but about one magnetic run in fifty ended in another state."}, "notes": ["The values with spin–orbit coupling rest on a further run, with no atom moved. All the others leave it out.", "The hull is built from a list of measured and predicted phases of these elements, in the same method. Most of those were relaxed by a learned potential and then loosely by DFT, which in a few left the potential's cell as it was.", "In our tests the cohesive energies of 22 transition metals missed by 0.4 eV per atom on average, and a compound carries its elements' errors in proportion.", "The states at the Fermi level are averaged over about 0.1 eV.", "A label such as In1 counts that element's sites, in the structure's order.", "The formation energy is relative to fcc Cu, fcc Au and tetragonal In.", "Our list of phases has no other structure of this formula, so none was compared."], "values": {"formation_energy_eV_per_atom": -0.118, "energy_above_hull_meV_per_atom": 116, "cohesive_energy_eV_per_atom": 3.15, "band_gap_eV": 0.0, "states_at_fermi_level_per_eV_per_atom": 0.31, "unenhanced_sommerfeld_coefficient_mJ_per_K2_per_mol_of_atoms": 0.73, "density_g_per_cm3": 10.46, "volume_Å3_per_atom": 19.44, "magnetic_order": "none", "formation_energy_with_spin_orbit_eV_per_atom": -0.125, "band_gap_with_spin_orbit_eV": 0.0, "states_at_fermi_level_with_spin_orbit_per_eV_per_atom": 0.31, "dimensions_of_bonding": 3, "is_polar": true, "nearest_neighbours_Å": {"Cu–Au": 2.64, "Cu–In": 2.67, "Au–In": 2.84}, "neighbours": {"Cu": "2 Au at 2.64 Å and 7 In (1 at 2.67, 4 at 2.84 and 2 at 3.05 Å)", "Au": "2 Cu at 2.64 Å and 7 In (1 at 2.84, 4 at 2.89 and 2 at 2.92 Å)", "In1": "3 Cu (1 at 2.67 and 2 at 3.05 Å), 4 Au at 2.89 Å and 4 In at 3.43 Å", "In2": "3 Au (1 at 2.84 and 2 at 2.92 Å), 4 Cu at 2.84 Å and 4 In at 3.43 Å"}, "shortest_distances_of_other_pairs_Å": {"Cu–Cu": 3.65, "Au–Au": 3.65}, "lowest_mixture_of_other_formulas": [{"formula": "AuIn2", "space_group": "Fm-3m", "share_of_atoms": 0.75, "formation_energy_eV_per_atom": -0.312, "structure_is_from": "the Materials Project"}, {"formula": "Cu", "share_of_atoms": 0.25}], "energy_above_that_mixture_meV_per_atom": 116}, "structure": {"cell": {"a": 4.163, "b": 3.651, "c": 10.235}, "sites": [["Cu", "2a", 0, 0, 0], ["Au", "2b", 0.5, 0, 0.1593], ["In", "2a", 0, 0, 0.7386], ["In", "2b", 0.5, 0, 0.4364]], "relaxed_in": "r²SCAN", "before_relaxation": {"source": "a calculated one from the Alexandria database", "space_group": "Pm", "cell": {"a": 3.664, "b": 4.211, "c": 5.512, "beta": 107.89}, "sites": [["Cu", "1a", 0, 0, 0], ["Au", "1b", 0.1693, 0.5, 0.3188], ["In", "1a", 0.7454, 0, 0.4799], ["In", "1b", 0.4466, 0.5, 0.8723]]}}, "notes_on_the_results": {"notes": ["DFT reaches this structure both by itself and after a learned potential has taken the relaxation's first steps. No distortion of lower symmetry was looked for, except any that an order of spins or orbitals brings, so the crystal may be unstable against one.", "The crystal's relaxation began in space group Pm with 4 atoms in the primitive cell, and ended within 0.03 Å of the higher symmetry of space group Amm2.", "No lower state came from starting with parallel spins."]}, "run_times": {"relaxation_and_ground_state": ["The learned potential PET-MAD, first guess at the structure, which DFT may not use (4 atoms): 14 s on 4 vCPUs (AMD EPYC).", "r²SCAN single point, 5 runs (4 atoms): from 7 s (420 k-points, light settings) to 21 s (420 k-points, spin-polarised, light settings) on 4 vCPUs, summing to 69 s.", "r²SCAN relaxation, 3 runs (4 atoms): from 18 s (200 k-points, 8 steps) to 32 s (480 k-points, 8 steps) on 4 vCPUs, summing to 79 s.", "r²SCAN relaxation (4 atoms, 2,808 k-points, 6 steps): 34 s on 16 vCPUs (AMD EPYC).", "r²SCAN single point with band energies (4 atoms, 576 k-points, bands at 744 k-points): 13 s on 16 vCPUs (AMD EPYC).", "r²SCAN single point with density of states (4 atoms, 1,836 k-points): 16 s on 16 vCPUs (AMD EPYC).", "r²SCAN+SOC single point with density of states (4 atoms, 1,836 k-points): 54 s on 16 vCPUs (AMD EPYC).", "Together these used 42 vCPU-minutes."]}}